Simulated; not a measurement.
{"formula": "NbV2Au2", "space_group": "I4/mmm", "property": "plasma frequency and Fermi velocity", "method": {"name": "r²SCAN", "program": "The DFT code and BoltzTraP2 26.3.1", "known_error": "In our tests on 28 metals, its plasma frequencies missed the measured ones by 13% in the median and were mostly too high, most of all in the magnets Fe and FeSn, at 1.7 and 2.6 times the measured."}, "notes": ["BoltzTraP2 interpolated the bands from 572 irreducible k-points. The sums over the Fermi surface are at 300 K, without spin–orbit coupling, averaged over magnetic domains. The plasma frequency is Drude's, unscreened. All electrons are taken to have one mean free path λ, which isn't calculated. Correlations that make electrons heavier are left out.", "These are the figures of the magnetic order that is given, and can change much with that order.", "The remaining notes are on the crystal's structure and ground state.", "r²SCAN can give a metal moments that are too large, or that the real one lacks, and can choose the wrong order.", "r²SCAN's large moments on V made several metals' volumes over 5% too large in our tests."], "structure": {"cell": {"a": 3.284, "c": 15.122}, "sites": [["Nb", "2a", 0, 0, 0], ["V", "4e", 0, 0, 0.4028], ["Au", "4e", 0, 0, 0.1952]], "relaxed_in": "r²SCAN", "starting_structure": "a calculated one from the Open Quantum Materials Database"}, "values": {"plasma_frequency_eV": 3.27, "rms_fermi_velocity_1e5_m_per_s": 3.41, "resistivity_times_mean_free_path_1e-16_ohm_m2": 16.7, "lowest_plasma_frequency_eV": 2.76, "highest_plasma_frequency_eV": 3.49, "resistivity_times_mean_free_path_along_best_axis_1e-16_ohm_m2": 14.3, "resistivity_times_mean_free_path_along_worst_axis_1e-16_ohm_m2": 25.3}, "ground_state": {"method": "r²SCAN", "program": "dft", "energy_above_hull_meV_per_atom": 24, "magnetic_order": "antiferromagnetic"}, "notes_on_the_results": {"notes": ["The plasma frequency is 3.49 eV in the ab plane and 2.76 along c, with a root mean square of 3.27. On their own k-mesh, these sums have 0.57 states per eV and atom at the Fermi level.", "The resistivity times λ is 14.3 × 10⁻¹⁶ Ω m² in the ab plane and 25.3 along c, with a harmonic mean of 16.7."]}, "run_times": {"this_property": ["r²SCAN single point with band energies, 5 runs (10 atoms, 576 k-points, spin-polarised): from 26 s (bands at 96 k-points) to 54 s (bands at 320 k-points) on 16 vCPUs (AMD EPYC), summing to 3.2 min.", "BoltzTraP2, band interpolation and Boltzmann transport, 3 runs (10 atoms, 12 bands): from 4 s (96 irreducible k-points) to 9 s (572 irreducible k-points) on 4 vCPUs (Intel Xeon), summing to 18 s.", "Together these used 53 vCPU-minutes."]}}